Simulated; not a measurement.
{"title": "SiH₄(g) → SiH₃* + H*, at two atoms of one trimer (bare As and bare As) on InAs(111)B-2×2", "sort": "dissociative adsorption", "process": "epitaxy on InAs from the vapour, or its doping, pretreatment or contamination", "equation": "SiH₄(g) → SiH₃* + H*", "surface": "InAs(111)B-2×2: one As trimer and one rest atom in each 2×2 unit. It is clean. The site is two atoms of one trimer (As and As), which are bare. In the equation, * marks a group on the surface.", "molecules": ["silane"], "series": [{"series": "dissociative adsorption, as the crystal changes (reaction: SiH₄(g) → SiH₃* + H*; face: (111)B-2×2; cover of the other sites: none; at two atoms of one trimer (bare As and bare As))", "what_changes": "the crystal", "here": "InAs"}, {"series": "dissociative adsorption, as the face changes (reaction: SiH₄(g) → SiH₃* + H*; crystal: InAs; cover of the other sites: none)", "what_changes": "the face", "here": "(111)B-2×2, at two atoms of one trimer (bare As and bare As)"}, {"series": "dissociative adsorption, as the reaction changes (crystal: InAs; face: (111)B-2×2; cover of the other sites: none; at two atoms of one trimer (bare As and bare As))", "what_changes": "the reaction", "here": "SiH₄(g) → SiH₃* + H*"}], "method": {"slab": "The slab has 6 atomic layers, and was built at the bulk's r²SCAN+rVV10 lattice constants. Its lowest two layers are held, as is the underside's ending of H on three dangling bonds in four and AsH₃ on the fourth. The top's reconstruction and cover were chosen, and weren't tested against others. For this record DFT relaxed all but the 45 held atoms of the slab's 102 (In₃₆As₄₈H₁₈), in a periodic cell of 14.90 by 14.90 Å at 60° (1.92 nm²) that is 30 Å high.", "dft": "Plane-wave PAW DFT in our DFT code, with a cutoff of 510 eV (around which the plane waves fade out), a 2×2 mesh of k-points shifted from Γ by 0.5 and 0.5 of a step, Gaussian smearing of 0.02 eV and a dipole correction. Each gas is one molecule in a box, at the same cutoff. Structures were converged on r²SCAN+rVV10's own forces, to 0.03 eV/Å unless a doubt says otherwise, by our optimiser, in which a learned potential only chooses the next point. Each energy is then a single point with a search for lower electronic states, magnetic ones included. The values in HSE06-D3(BJ), rev-vdW-DF2, RPBE and ωB97M-V are such single points on r²SCAN+rVV10's structures, and not those methods' own minima or saddles. RPBE has no dispersion term, so can put a state that dispersion binds, as it does a large adsorbed molecule, far too high.", "search": "Paths were searched with the potential PET-MAD (PET-MAD-S 1.6, learned from r²SCAN without spin), with D3(BJ) added. From 2 choices of reacting atoms it relaxed 99 poses with the bonds half made, tried to climb from 5 of them to saddles, and drove the bonds from 10 other starts, and found 10 paths, repeats included. 3 of the lowest paths were then tried in DFT. The record gives one that runs downhill from the gas if there is one, and otherwise the lowest, preferring those without side reactions. Each saddle has a negative curvature in DFT, and was followed down on both sides. A lower path, or another reaction altogether, may exist. Any barrier between the gas and the path's start wasn't searched for in DFT.", "zero_point_terms": "They are harmonic, from the vibrations of 10 atoms at and around the reacting bonds, with all the others held. Each is for r²SCAN+rVV10's own states, and needn't suit a method whose value is between others.", "warnings": "The optimiser's points go through the program's interface for dynamics, which can warn of a trajectory's energy whenever the search jumps to an unrelated structure. A real change of electronic state at a given structure shows against its single point, and is then listed as a doubt."}, "known_errors": ["This sort of step missed our check against measurements. Against 3 measured activation energies of hydrides' and HCl's sticking on Si(001) and Ge(001), with zero-point terms added and the lowest of our mechanisms for each, r²SCAN+rVV10 was off by 0.33 eV on average (98% of their mean size), and too low in each. On the same structures the error was 0.26 eV (77%) in HSE06-D3(BJ), 0.21 eV (62%) in rev-vdW-DF2, 0.19 eV (57%) in RPBE. An apparent activation energy of sticking is only a rough measure of the saddle's energy from the gas.", "In 94 random steps of this kind, a second search with two to four times the tries found a path more than 0.1 eV lower, or one with no barrier, in 6, where barriers averaged 1.0 eV. Six slower ones hadn't ended, and neither search can find a mechanism that wasn't among its routes.", "On our structures, mostly of non-metals, VASP's single points repeated 133 of r²SCAN+rVV10's barriers to 0.008 eV on average (1% of their mean size), and 159 reaction energies to 0.012 eV (1%). A finer k-mesh moved such values by under 0.01 eV on average (under 1%), and by 0.17 eV at most.", "Energies are electronic ones, extrapolated to no smearing, with no zero-point, thermal or entropy terms and no spin–orbit coupling. They hold for this slab and coverage, and the slab's size wasn't varied for this case."], "doubts": ["Some of these results are doubtful; see the notes after them."], "reacting_bonds": {"site_and_mechanism": "SiH₃ goes to a surface As atom and H to the other", "bonds_to_form": ["Si103–As97", "H104–As98"], "bonds_to_break": ["Si103–H104"], "bonds_free_to_break_or_stay": ["As97–As98"]}, "outcome": "One saddle was found on the path.", "values": [{"quantity": "barrier", "definition": "The energy of the saddle less that of the adsorbed complex. The path itself starts 0.17 eV above the latter, and no barrier between those two was calculated.", "eV": {"r²SCAN+rVV10": 1.92, "HSE06-D3(BJ)": 1.99, "rev-vdW-DF2": 1.86, "RPBE": 1.69, "ωB97M-V": 2.36}, "agreement": "The slab's 4 methods with dispersion span 0.50 eV, or 26% of r²SCAN+rVV10's value.", "zero_point_term_to_add_eV": {"r²SCAN+rVV10": -0.07}}, {"quantity": "saddle's energy from the gas", "definition": "The energy of the saddle less that of the reactants apart. It's negative where the saddle lies below the gas's level.", "eV": {"r²SCAN+rVV10": 1.64, "HSE06-D3(BJ)": 1.56, "rev-vdW-DF2": 1.6, "RPBE": 1.88, "ωB97M-V": 1.99}, "agreement": "The slab's 4 methods with dispersion agree on the sign, and span 0.43 eV, or 26% of r²SCAN+rVV10's value. RPBE, without dispersion, has the same sign as r²SCAN+rVV10.", "zero_point_term_to_add_eV": {"r²SCAN+rVV10": -0.04}}, {"quantity": "reverse barrier, with further reactions", "definition": "The energy of the saddle less that of the path's end. It isn't that of the equation as written, since other bonds have changed too (in the path's end, As6–As98 parted).", "eV": {"r²SCAN+rVV10": 0.63, "HSE06-D3(BJ)": 0.69, "rev-vdW-DF2": 0.55, "RPBE": 0.42, "ωB97M-V": 1.08}, "agreement": "The slab's 4 methods with dispersion span 0.53 eV, or 84% of r²SCAN+rVV10's value.", "zero_point_term_to_add_eV": {"r²SCAN+rVV10": -0.07}}, {"quantity": "largest rise", "definition": "Each method's own largest rise from one state to a later one, between the reactants and the products, among the states that it calculated. In r²SCAN+rVV10 it's from the adsorbed complex to the saddle.", "eV": {"r²SCAN+rVV10": 1.92, "HSE06-D3(BJ)": 1.99, "rev-vdW-DF2": 1.86, "RPBE": 1.88, "ωB97M-V": 2.36}, "agreement": "The slab's 4 methods with dispersion span 0.50 eV, or 26% of r²SCAN+rVV10's value.", "zero_point_term_to_add_eV": {"r²SCAN+rVV10": -0.07}}, {"quantity": "adsorption energy", "definition": "The energy of the adsorbed complex less that of the reactants apart. It's negative where the gas binds, before it reacts. Only places near the reacting sites were searched.", "eV": {"r²SCAN+rVV10": -0.28, "HSE06-D3(BJ)": -0.43, "rev-vdW-DF2": -0.26, "RPBE": 0.19, "ωB97M-V": -0.36}, "agreement": "The slab's 4 methods with dispersion agree on the sign, and span 0.17 eV, or 61% of r²SCAN+rVV10's value. RPBE, without dispersion, has the opposite sign to r²SCAN+rVV10.", "zero_point_term_to_add_eV": {"r²SCAN+rVV10": 0.03}}, {"quantity": "reaction energy, with further reactions", "definition": "The energy of the path's end less that of the reactants apart. It's negative where the step releases energy. The product is the minimum in which this path ends, and may not be the lowest. It isn't that of the equation as written, since other bonds have changed too (in the path's end, As6–As98 parted).", "eV": {"r²SCAN+rVV10": 1.01, "HSE06-D3(BJ)": 0.87, "rev-vdW-DF2": 1.05, "RPBE": 1.46, "ωB97M-V": 0.91}, "agreement": "The slab's 4 methods with dispersion agree on the sign, and span 0.18 eV, or 18% of r²SCAN+rVV10's value. RPBE, without dispersion, has the same sign as r²SCAN+rVV10.", "zero_point_term_to_add_eV": {"r²SCAN+rVV10": 0.03}}, {"quantity": "reaction energy to the lowest product found", "definition": "The same equation's energy, to the lowest product of a separate search over sites and conformers, which was built by rule and relaxed by DFT. No path to that product was calculated. This case's series take this value. Its route or site, before it relaxed: SiH₃ goes to a surface As atom and H to the other. In it As97 is bonded to Si103, As4 and As99; As98 is bonded to H104, As6 and As99; Si103 is bonded to H107, H105, H106 and As97; H104 is bonded to As98.", "eV": {"r²SCAN+rVV10": -0.27, "HSE06-D3(BJ)": -0.49, "rev-vdW-DF2": -0.15, "RPBE": 0.34, "ωB97M-V": -0.39}, "agreement": "The slab's 4 methods with dispersion agree on the sign, and span 0.34 eV, or 126% of r²SCAN+rVV10's value. RPBE, without dispersion, has the opposite sign to r²SCAN+rVV10."}], "rate_constants": {"about": "log₁₀ of rates in s⁻¹ over one saddle at one site, by harmonic transition-state theory. Each takes its method's energies, and r²SCAN+rVV10's quantum vibrations of the atoms that the zero-point terms cover, with those under 50 cm⁻¹ raised to that. The spread is that of the methods with dispersion. It isn't the whole error, since tunnelling, other paths, anharmonic motion and the other atoms' entropy are left out. None is given where a barrier is too low for the theory, or from a molecule that the method binds by under 3kT. They haven't been checked against measurements, and aren't rates of growth or etching.", "tables": [{"of": "From the gas over the saddle. It's for a free site and an ideal gas at 1 Torr, and holds while adsorbed molecules mostly desorb again. None is given where they would mostly fill the site.", "rates": [{"celsius": 400, "log10_per_second": {"r²SCAN+rVV10": -9.1, "HSE06-D3(BJ)": -8.5, "rev-vdW-DF2": -8.8, "RPBE": -10.9, "ωB97M-V": -11.7}, "spread_in_decades": 3.2}, {"celsius": 550, "log10_per_second": {"r²SCAN+rVV10": -6.8, "HSE06-D3(BJ)": -6.3, "rev-vdW-DF2": -6.6, "RPBE": -8.2, "ωB97M-V": -8.9}, "spread_in_decades": 2.6}, {"celsius": 700, "log10_per_second": {"r²SCAN+rVV10": -5.2, "HSE06-D3(BJ)": -4.7, "rev-vdW-DF2": -5.0, "RPBE": -6.4, "ωB97M-V": -7.0}, "spread_in_decades": 2.3}]}, {"of": "From the adsorbed complex over the saddle. The molecule can desorb instead, so this doesn't rank gases by how readily they react.", "rates": [{"celsius": 400, "log10_per_second": {"r²SCAN+rVV10": -2.2, "HSE06-D3(BJ)": -2.6, "rev-vdW-DF2": -1.7, "RPBE": null, "ωB97M-V": -5.4}, "spread_in_decades": 3.7}, {"celsius": 550, "log10_per_second": {"r²SCAN+rVV10": 0.4, "HSE06-D3(BJ)": 0.0, "rev-vdW-DF2": 0.8, "RPBE": null, "ωB97M-V": -2.3}, "spread_in_decades": 3.1}, {"celsius": 700, "log10_per_second": {"r²SCAN+rVV10": null, "HSE06-D3(BJ)": 1.8, "rev-vdW-DF2": null, "RPBE": null, "ωB97M-V": -0.1}}]}]}, "states": {"about": "All of these are r²SCAN+rVV10's, unless a key names another method. An atom's number is its place in the cell, and a bonded neighbour is any atom within about 1.3 times the sum of the covalent radii, which at a saddle can be a mere contact. Energies count from the surface before the step, with any arriving gas far away. An imaginary wavenumber is from DFT's curvature along a direction that the optimiser's model gave, so its size is a lower limit. Stiff vibrations are the harmonic ones above 1300 cm⁻¹, of the atoms around the reacting bonds alone. Bader's charges are left out where their basins were doubtful, and on a slab with covalent bonds between like atoms, where their signs can mislead. Löwdin's are on another scale, and are too positive by the electrons that their orbitals miss, as their mean shows. A slab's gap and edges are those of the whole thin slab at its k-points, surface states and underside included, so they aren't the material's own. Those points omit Γ, so they can overstate even the slab's gap, and serve only to compare states. Where a molecule has no bound empty level, its LUMO is a state of its box. The dipole is the whole cell's, and is positive where its positive end is on top.", "in_order": [{"state": "the surface before the step", "is": "a minimum", "lengths_Å": {"As97–As98": 2.49}, "bonded_neighbours_Å": {"As97": "As4 2.45, As98 2.49, As99 2.50", "As98": "As6 2.45, As99 2.49, As97 2.49"}, "loewdin_charges_e": {"As97": 0.08, "As98": 0.08, "mean of all atoms": 0.03}, "gap_eV": {"r²SCAN+rVV10": 1.37, "HSE06-D3(BJ)": 1.68}, "band_edges_from_the_vacuum_eV": {"r²SCAN+rVV10": {"highest_filled": -5.44, "lowest_empty": -4.07}, "HSE06-D3(BJ)": {"highest_filled": -5.61, "lowest_empty": -3.93}}, "dipole_e_Å": -1.62}, {"state": "the arriving gas", "is": "a molecule of SiH₄", "lengths_Å": {"Si103–H104": 1.48}, "stiff_vibrations_per_cm": [2237, 2242, 2243, 2244], "bonded_neighbours_Å": {"Si103": "H106 1.48, H105 1.48, H104 1.48, H107 1.48", "H104": "Si103 1.48"}, "loewdin_charges_e": {"Si103": 0.56, "H104": -0.08, "mean of all atoms": 0.05}, "homo_lumo_gap_eV": {"r²SCAN+rVV10": 8.81, "HSE06-D3(BJ)": 9.0}}, {"state": "the adsorbed complex", "is": "a minimum off the path, the lowest that was found with the gas whole, which may lie at another site", "energy_eV": -0.28, "lengths_Å": {"Si103–H104": 1.49, "Si103–As96": 3.79, "Si103–As99": 3.8}, "stiff_vibrations_per_cm": [2202, 2227, 2233, 2234], "bonded_neighbours_Å": {"As96": "As11 2.45, As94 2.49, As95 2.49", "As99": "As7 2.45, As98 2.49, As97 2.49", "Si103": "H107 1.48, H105 1.48, H106 1.48, H104 1.49", "H104": "Si103 1.49"}, "loewdin_charges_e": {"As96": 0.08, "As99": 0.08, "Si103": 0.49, "H104": -0.11, "mean of all atoms": 0.03}, "gap_eV": {"r²SCAN+rVV10": 1.37, "HSE06-D3(BJ)": 1.68}, "dipole_e_Å": -1.59}, {"state": "the path's start", "is": "a minimum", "energy_eV": -0.11, "lengths_Å": {"Si103–As97": 3.81, "H104–As98": 3.55, "Si103–H104": 1.48, "As97–As98": 2.49}}, {"state": "the saddle", "is": "a saddle", "energy_eV": 1.64, "lengths_Å": {"Si103–As97": 2.43, "H104–As98": 1.78, "Si103–H104": 1.98, "As97–As98": 2.5}, "angles_deg": {"H104–Si103–As97": 62, "As98–As97–Si103": 93, "Si103–H104–As98": 143, "As97–As98–H104": 62}, "imaginary_wavenumber_per_cm": 266, "stiff_vibrations_per_cm": [2145, 2200, 2228], "bonded_neighbours_Å": {"As97": "Si103 2.43, As4 2.45, As98 2.50, As99 2.52", "As98": "H104 1.78, As97 2.50, As99 2.50, As6 2.71", "Si103": "H105 1.48, H106 1.48, H107 1.49, As97 2.43", "H104": "As98 1.78"}, "loewdin_charges_e": {"As97": 0.14, "As98": 0.19, "Si103": 0.52, "H104": -0.08, "mean of all atoms": 0.03}, "gap_eV": {"r²SCAN+rVV10": 1.35, "HSE06-D3(BJ)": 1.65}, "dipole_e_Å": -1.42}, {"state": "the path's end", "is": "a minimum", "energy_eV": 1.01, "lengths_Å": {"Si103–As97": 2.35, "H104–As98": 1.55, "Si103–H104": 3.29, "As97–As98": 2.44}, "stiff_vibrations_per_cm": [2035, 2226, 2253, 2257], "bonded_neighbours_Å": {"As97": "Si103 2.35, As4 2.40, As98 2.44, As99 2.46", "As98": "H104 1.55, As97 2.44, As99 2.52", "Si103": "H107 1.48, H106 1.48, H105 1.48, As97 2.35", "H104": "As98 1.55"}, "loewdin_charges_e": {"As97": 0.2, "As98": 0.16, "Si103": 0.55, "H104": 0.0, "mean of all atoms": 0.03}, "gap_eV": {"r²SCAN+rVV10": 1.29, "HSE06-D3(BJ)": 1.63}, "dipole_e_Å": -1.08, "other_bonds_since_the_reactants": "As6–As98 parted"}]}, "structures": {"about": "Positions in Å of the reacting groups and the atoms that hold them, with the vacuum along +z. The slab is periodic in its plane, so two bonded atoms may be printed a cell apart. The minima and saddles are r²SCAN+rVV10's.", "the path's start": "As4 8.76 2.25 16.87; As6 12.29 4.29 16.89; As97 9.22 3.03 19.15; As98 11.37 4.29 19.16; As99 9.21 5.53 19.16; Si103 8.47 3.65 22.83; H104 9.69 4.30 22.29; H105 8.64 2.18 22.80; H106 8.25 4.10 24.22; H107 7.30 4.04 21.99", "the saddle": "As4 8.70 2.21 16.82; As6 12.34 4.32 17.10; As97 9.33 3.08 19.02; As98 11.20 4.66 19.54; As99 8.90 5.56 19.17; Si103 8.71 2.85 21.35; H104 10.21 4.07 20.89; H105 9.74 2.10 22.11; H106 8.15 4.02 22.07; H107 7.57 1.91 21.14", "the path's end": "As4 8.70 2.25 16.79; As6 12.46 4.29 17.36; As97 8.53 3.24 18.97; As98 10.31 4.52 20.03; As99 8.25 5.68 19.16; Si103 7.13 2.22 20.57; H104 9.51 4.36 21.34; H105 7.82 1.00 21.04; H106 6.98 3.22 21.65; H107 5.86 1.91 19.88"}, "notes_on_the_results": {"doubts": ["By the path's end, As6–As98 parted too. The equation doesn't show that, and the energies include it."]}, "run_times": ["relaxations with the learned potential PET-MAD and D3(BJ) (102 atoms): 26 s on 8 vCPUs (AMD EPYC).", "search for the step's paths with the learned potential PET-MAD and D3(BJ) (107 atoms): 764 s on 16 vCPUs (AMD EPYC).", "r²SCAN+rVV10 relaxation in our DFT code, with the learned potential PET-MAD choosing the steps, 11 runs (102 to 107 atoms): 94 to 1,276 s each on 16 vCPUs (AMD EPYC, Intel Xeon).", "r²SCAN+rVV10 single point in our DFT code, with a search for lower electronic states, 14 runs (102 to 107 atoms): 210 to 1,083 s each on 16 vCPUs (AMD EPYC, AMD EPYC 9755, Intel Xeon, Intel Xeon 6975P-C).", "r²SCAN+rVV10 relaxation of a molecule in our DFT code, with the learned potential PET-MAD choosing the steps (5 atoms): 19 s on 8 vCPUs (AMD EPYC).", "r²SCAN+rVV10 single point of a molecule in our DFT code, with a search for lower electronic states (5 atoms): 20 s on 8 vCPUs (AMD EPYC).", "r²SCAN+rVV10 search for saddles and their ends in our DFT code, with the learned potential PET-MAD choosing the steps (107 atoms): 6,293 s on 16 vCPUs (Intel Xeon).", "search for the lowest product with the learned potential PET-MAD and D3(BJ) (107 atoms): 312 s on 16 vCPUs (AMD EPYC).", "rev-vdW-DF2 single point in our DFT code, with a search for lower electronic states, 2 runs (102 to 107 atoms): 129 to 155 s each on 16 vCPUs (AMD EPYC).", "RPBE single point in our DFT code, with a search for lower electronic states, 2 runs (102 to 107 atoms): 130 to 298 s each on 16 vCPUs (AMD EPYC, Intel Xeon 6975P-C).", "HSE06-D3(BJ) single point in our DFT code, with a search for lower electronic states (107 atoms): 48 s on one H100.", "ωB97M-V single point in our DFT code, with a search for lower electronic states (107 atoms): 144 s on one H100.", "rev-vdW-DF2 single point of a molecule in our DFT code, with a search for lower electronic states (5 atoms): 10 s on 8 vCPUs (AMD EPYC).", "RPBE single point of a molecule in our DFT code, with a search for lower electronic states (5 atoms): 6 s on 8 vCPUs (AMD EPYC).", "HSE06-D3(BJ) single point of a molecule in our DFT code, with a search for lower electronic states (5 atoms): 15 s on 8 vCPUs (AMD EPYC).", "ωB97M-V single point of a molecule in our DFT code, with a search for lower electronic states (5 atoms): 37 s on 8 vCPUs (AMD EPYC).", "HSE06-D3(BJ) single point in our DFT code, with a search for lower electronic states (102 atoms): 40 s on one H200.", "ωB97M-V single point in our DFT code, with a search for lower electronic states (102 atoms): 136 s on one H200.", "rev-vdW-DF2 single points on 3 structures in our DFT code, with a search for lower electronic states (107 atoms): 598 s on 16 vCPUs (AMD EPYC).", "RPBE single points on 3 structures in our DFT code, with a search for lower electronic states (107 atoms): 1,461 s on 16 vCPUs (Intel Xeon).", "HSE06-D3(BJ) single points on 3 structures in our DFT code, with a search for lower electronic states (107 atoms): 126 s on one H100.", "ωB97M-V single points on 3 structures in our DFT code, with a search for lower electronic states (107 atoms): 443 s on one H100.", "r²SCAN+rVV10 force constants by finite differences in our DFT code, 4 runs (102 to 107 atoms): 700 to 2,076 s each on 16 vCPUs (AMD EPYC).", "r²SCAN+rVV10 force constants by finite differences in our DFT code (5 atoms): 48 s on 8 vCPUs (AMD EPYC)."]}